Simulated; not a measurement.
{"formula": "TmPdGe", "space_group": "Imm2", "property": "electric field gradients and quadrupole couplings", "method": {"name": "r²SCAN", "program": "our DFT code", "known_error": "In our tests on 74 crystals, 83 quadrupole couplings of various elements lay typically 10% from the measured ones, and within 25% four times in five, though small ones can be far off."}, "notes": ["The gradients are for atoms at rest. Vzz is the tensor's principal value of largest size. A coupling is the size of eQVzz/h, for the isotope's tabulated quadrupole moment Q (Stone, IAEA, INDC(NDS)-0833, 2021). A site's number counts its element's sites in the structure's order.", "In our tests on five metals of lanthanides with 4f in the core, each relaxed in both codes, our DFT code's and VASP's gradients at atoms other than the lanthanide and Pt differed by up to a quarter, and small ones and their asymmetries by more.", "Any hyperfine field from the 4f moments of Tm is left out.", "The remaining notes are on the crystal's structure and ground state.", "Tm is calculated as trivalent, with its 4f electrons held in the core, so their moment and levels are left out. Its PAW file is pslibrary's, regenerated with an added f projector that was set by agreement with VASP."], "caution": "Some of these results are doubtful; see the notes after them.", "structure": {"cell": {"a": 4.339, "b": 20.608, "c": 7.537}, "sites": [["Tm", "2a", 0, 0, 0], ["Tm", "2b", 0, 0.5, 0.0813], ["Tm", "4d", 0, 0.1669, 0.0736], ["Tm", "4d", 0, 0.3331, 0.9986], ["Pd", "4d", 0, 0.1047, 0.7059], ["Pd", "4d", 0, 0.2676, 0.3647], ["Pd", "4d", 0, 0.4273, 0.7105], ["Ge", "4d", 0, 0.0651, 0.38], ["Ge", "4d", 0, 0.2368, 0.6936], ["Ge", "4d", 0, 0.4073, 0.3781]], "relaxed_in": "r²SCAN", "starting_structure": "a calculated one from the Materials Project"}, "values": {"sites": {"Tm1": {"Vzz_1e21_V_per_m2": null}, "Tm2": {"Vzz_1e21_V_per_m2": null}, "Tm3": {"Vzz_1e21_V_per_m2": null}, "Tm4": {"Vzz_1e21_V_per_m2": null}, "Pd1": {"Vzz_1e21_V_per_m2": 4.56, "asymmetry": 0.19, "isotope": "105Pd", "quadrupole_coupling_size_MHz": 72.7, "highest_NQR_line_MHz": 21.7}, "Pd2": {"Vzz_1e21_V_per_m2": 8.89, "asymmetry": 0.13, "isotope": "105Pd", "quadrupole_coupling_size_MHz": 142, "highest_NQR_line_MHz": 42.4}, "Pd3": {"Vzz_1e21_V_per_m2": 13.8, "asymmetry": 0.11, "isotope": "105Pd", "quadrupole_coupling_size_MHz": 221, "highest_NQR_line_MHz": 66.1}, "Ge1": {"Vzz_1e21_V_per_m2": 10.2, "asymmetry": 0.22, "Vzz_axis": "towards a neighbouring Ge", "isotope": "73Ge", "quadrupole_coupling_size_MHz": 48.2, "highest_NQR_line_MHz": 8.01}, "Ge2": {"Vzz_1e21_V_per_m2": 5.35, "asymmetry": 0.15, "Vzz_axis": "at 77° to its shortest bond (to Pd)", "isotope": "73Ge", "quadrupole_coupling_size_MHz": 25.3, "highest_NQR_line_MHz": 4.22}, "Ge3": {"Vzz_1e21_V_per_m2": 8.81, "asymmetry": 0.05, "Vzz_axis": "at 73° to its shortest bond (to Pd)", "isotope": "73Ge", "quadrupole_coupling_size_MHz": 41.7, "highest_NQR_line_MHz": 6.95}}}, "ground_state": {"method": "r²SCAN", "program": "our DFT code", "energy_above_hull_meV_per_atom": 0, "magnetic_order_without_4f_moments": "none"}, "notes_on_the_results": {"notes": ["In 10²¹ V/m², Vzz comes out as +3.65 (asymmetry 0.10) at Tm1, +3.78 (asymmetry 0.76) at Tm2, +4.84 (asymmetry 0.37) at Tm3 and −1.67 (asymmetry 0.54) at Tm4. That isn't given as a value, since the 4f electrons are frozen as a round shell, which leaves out their own gradient.", "By Löwdin's projections, Ge1's p orbital along the axis of Vzz holds 0.90 electrons, and the two across it 1.11 each on average; Ge2's p orbital along the axis of Vzz holds 1.05 electrons, and the two across it 1.11 each on average; Ge3's p orbital along the axis of Vzz holds 0.99 electrons, and the two across it 1.11 each on average. These counts move charge from anions to cations, so they compare only between sites with like neighbours, and to about 0.03 electron. In our tests such counts followed large changes of a gradient, but not always those of about 10%.", "The gradient at Pd1, Pd2 and Pd3 is what is left of large parts that cancel. In our repeats of gradients over 0.3 × 10²¹ V/m² that passed our other checks, our DFT code's and VASP's sizes differed by over a quarter at 3 of 36 sites of Pd and 12 of 55 of Pt.", "At Pd1, Pd2 and Pd3, a coarser mesh of k-points may change the gradient by up to a quarter, or by 0.04 × 10²¹ V/m² where it is small."]}, "run_times": {"this_property": ["Our DFT code, r²SCAN single point with electric field gradients, 2 runs (18 atoms): 40 s (288 k-points) and 78 s (768 k-points) on 16 vCPUs (AMD EPYC).", "Our DFT code, r²SCAN single point (18 atoms, 288 k-points): 41 s on 16 vCPUs (AMD EPYC).", "Together these used 42 vCPU-minutes."]}}